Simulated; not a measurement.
{"formula": "Sn3Se4", "space_group": "R-3m", "property": "orbital make-up of the electronic states", "method": {"name": "r²SCAN+rVV10, with Löwdin's projections of the states", "program": "our DFT code", "known_error": "In our tests on 61 crystals, our DFT code and VASP agreed within 0.05 eV on a centre and 1 point on a share nine times in ten, but another choice of orbitals often changes a share by 10 to 60% of itself, and typically moves a centre by 0.1 eV, or by 0.3 for an early metal's d and 0.7 for a metal's p."}, "notes": ["Our DFT code projects the states on free atoms' orbitals, made orthogonal by Löwdin's method, and our own script averages over energy, so counts and shares are approximate.", "A shell's centre is the mean energy of the middle 80% of its filled states, over all its element's atoms, and its marks are the means around their 10% and 90% points. Its count includes its share of the bonds, so a formally empty shell has one too.", "Energies are from the Fermi level, and states are counted down to −17 eV. A shell may have gaps between its marks, so its centre is a mean and needn't be a level. Weight in a distant band can pull a mark far out, and the centre too.", "Densities of states are of both spins, and are converged to about 5%, except beside narrow peaks and in dips. Those at the Fermi level are averaged over about 0.1 eV, so beside a steep edge they take in its tail.", "The rest of the states lies in shells that aren't named, such as most elements' outer s, or in no orbital, as between the atoms.", "These states are calculated without spin–orbit coupling, which would split Se 4p and Sn 5p."], "values": {"filled_shells": {"Sn 5s": {"electrons_per_atom": 1.7, "centre_eV": -6.53, "lower_mark_eV": -10.4, "upper_mark_eV": -0.8}, "Sn 5p": {"electrons_per_atom": 1.9, "centre_eV": null, "lower_mark_eV": null, "upper_mark_eV": -1.6}, "Se 4p": {"electrons_per_atom": 4.4, "centre_eV": -3.35, "lower_mark_eV": -6.7, "upper_mark_eV": -1.3}}, "states_at_the_fermi_level_per_eV_per_atom": 0.35, "mean_states_per_eV_per_atom_in_ranges_from_the_fermi_level": {"−1.5 to 0 eV": 0.31, "−0.3 to 0 eV": 0.32, "0 to 0.3 eV": 0.5, "0 to 1.5 eV": 0.2}, "shares_at_the_fermi_level_percent": {"Se 4p": 56, "Sn 5s": 28, "Sn 5p": 12, "the rest": 4}, "states_at_the_fermi_level_per_eV_per_atom_of_its_element": {"Sn 5s": 0.23, "Sn 5p": 0.099, "Se 4p": 0.35}}, "structure": {"cell": {"a": 4.046, "c": 39.178}, "sites": [["Sn", "3a", 0, 0, 0], ["Sn", "6c", 0, 0, 0.2409], ["Se", "6c", 0, 0, 0.1295], ["Se", "6c", 0, 0, 0.3756]], "relaxed_in": "r²SCAN+rVV10", "starting_structure": "a calculated one from the Alexandria database"}, "ground_state": {"method": "r²SCAN+rVV10", "program": "our DFT code", "energy_above_hull_meV_per_atom": 39, "magnetic_order": "none"}, "notes_on_the_results": {"notes": ["Part of Sn 5p lies far down, among the s bands, which pull its lower mark down to −13.7 eV, and can pull its centre too, which comes out at −4.95 eV, so neither is given as a value.", "Within 1.5 eV of the Fermi level the density of states, per eV and atom and averaged over about 0.1 eV, is highest (0.62) at +0.30 eV. It stays above half of that from −0.08 to +0.47 eV. Within 1.5 eV of the Fermi level it is lowest (0.002) at +1.05 eV."]}, "run_times": {"this_property": ["Our DFT code, r²SCAN+rVV10 single point with density of states (7 atoms, 10×10×10 k-mesh, 19×19×19 k-mesh for the density of states): 38 s on 16 vCPUs (AMD EPYC)."]}}